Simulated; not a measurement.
{"formula": "Al8SbAs7", "space_group": "F-43m", "property": "a dopant's or impurity's charge states, levels and formation energy", "of": {"defect": "Re on Al's site", "site": ["Al", "16e", 0.13, 0.13, 0.13]}, "series": ["Guests on Al's site in Al8SbAs7 (F-43m)", "Re on Al's site in different crystals"], "results": {"r²SCAN": {"method": {"name": "r²SCAN supercell at one k-point, searched from several starting structures in PBEsol, corrected for its size, and set against HSE06's band edges, with the energies of the states that are stable or nearly so from a larger supercell of 128 atoms at four k-points", "program": "VASP 6.6.1 for the supercells and the alignment of the band edges, and our DFT code for the host's permittivities, gap in HSE06 and competing phases, with our own scripts for the search, the relaxations and the size correction", "known_error": "As it's run here, against 33 measured levels of 4d and 5d metals on a site (21 in Si or Ge), this method was 0.18 eV off on average, or 14% of the gap (35% at worst), and mostly too high, where guessing mid-gap is 26% off. Any that it didn't find in the gap (5) count as at its edge. That passed our mark. The tests of the method as it's run here weren't blind: the calculation, and our rules for which values count, were refined after results on those cases had been seen, though nothing was fitted to them. Formation energies were checked only for 8 interstitial 3d metals in Si, and were 0.43 eV (16%) from measured ones on average, and mostly too low.", "formation_energies": "They are VASP's, all raised by 0.04 eV, which is our DFT code's difference from it on single points at a charge of 0, each with its own elements. That is because VASP's PAW files here are lighter."}, "values": {"host_band_gap_in_HSE06_eV": 1.65, "stable_charges": [2, 1, 0], "transition_levels": [{"charges": "+2/+1", "above_valence_band_eV": 0.29, "below_conduction_band_eV": 1.36}, {"charges": "+1/0", "above_valence_band_eV": 0.75, "below_conduction_band_eV": 0.9}], "formation_energy_with_fermi_level_at_valence_band_top_eV": {"+2": 2.47, "+1": 2.77, "0": 3.52, "-1": 5.38, "-2": 7.62}, "formation_energy_with_fermi_level_in_mid_gap_eV": 3.52, "growth_for_these_energies": {"favours_the_defect": "most", "chemical_potentials_from_elements_at_0_K_eV": {"Re": -0.19, "Al": -0.54}, "in_equilibrium_with": ["the phases into which the crystal would decompose, in its place", "elemental Sb", "solid AlSb from the Materials Project", "solid Re₂Al from the Materials Project"]}, "unpaired_electrons": {"+2": 2, "+1": null, "0": 0}, "capture_of_a_carrier": {"check_of_the_relaxation_energy": {"method": "r²SCAN in VASP, on its own structures, corrected for each cell's size", "in_the_first_supercell_at_one_k_point_eV": 0.1, "in_128_atoms_with_four_k_points_eV": 0.1}, "charge_before": 1, "captures": "electron", "zero_phonon_line_eV": 0.9, "relaxation_energy_eV": 0.1, "mean_phonon_energy_meV": null, "huang_rhys_factor": null, "classical_barrier_to_nonradiative_capture_eV": null, "emission_peak_if_radiative_eV": 0.79, "emission_width_at_300_K_eV": 0.17}}, "bader_charges": {"method": "Bader's partition of r²SCAN's density in our DFT code, on VASP's structures and spins, in units of e. They are usually much smaller than formal charges.", "by_the_cell's_charge": {"+2": {"guest": 0.44, "atom_that_it_replaces": 2.07, "nearest_neighbours": [{"element": "Sb", "count": 1, "mean_charge": -1.13, "in_the_perfect_crystal": -1.97}, {"element": "As", "count": 3, "mean_charge": -1.44, "in_the_perfect_crystal": -2.09}]}, "+1": {"guest": 0.37, "atom_that_it_replaces": 2.07, "nearest_neighbours": [{"element": "Sb", "count": 1, "mean_charge": -1.27, "in_the_perfect_crystal": -1.97}, {"element": "As", "count": 3, "mean_charge": -1.53, "in_the_perfect_crystal": -2.09}]}, "0": {"guest": 0.3, "atom_that_it_replaces": 2.07, "nearest_neighbours": [{"element": "Sb", "count": 1, "mean_charge": -1.38, "in_the_perfect_crystal": -1.97}, {"element": "As", "count": 3, "mean_charge": -1.63, "in_the_perfect_crystal": -2.09}]}}}, "second_code": {"method": "Our DFT code repeated the stable states in r²SCAN as single points on VASP's structures and spins, with its own PAW files and its own energies of the elements. It then searched each for a lower electronic state, with the spin free and the atoms held. The structures, the band edges, any change in a larger supercell and any hydrogen-like estimate are taken from the first calculation, so those aren't checked.", "levels_above_valence_band": {"(+2/+1)": {"VASP_eV": 0.29, "dft_eV": 0.3, "difference_as_percent_of_the_gap": 0.3}, "(+1/0)": {"VASP_eV": 0.75, "dft_eV": 0.77, "difference_as_percent_of_the_gap": 1.1}}, "formation_energy_from_the_elements_in_mid_gap": {"VASP_eV": 3.83, "dft_eV": 3.88, "difference_as_percent": 1.2}, "search_by_charge": {"+2": "It found no state more than 0.05 eV lower.", "+1": "It found no state more than 0.05 eV lower.", "0": "It found no state more than 0.05 eV lower."}}, "g0w0": {"method": "Our DFT code ran G₀W₀ from r²SCAN, without spin–orbit coupling, on the host's own cell, with a k-mesh of 2×2×2, and on the defect's closed shells, with the supercell's 64 sites and one k-point. A closed shell's quasiparticle gives the level with the atoms held, and our own code corrects that for the cell's size, taking its charge as a point. VASP's energy of the relaxation that follows is added where an electron leaves, and subtracted where one arrives. A level that takes several electrons at once is the mean of its steps. These levels weren't converged in the cell's size or checked against measurements, and a d or f level can depend strongly on the functional from which G₀W₀ starts.", "host's_gap_eV": 1.96, "levels": {"(+1/0)": {"r²SCAN's_level_as_percent_of_HSE06's_gap": 46, "G₀W₀'s_level_above_its_valence_band_eV": 0.85, "as_percent_of_its_gap": 43, "steps": [{"from_charge": 0, "to_charge": 1, "G₀W₀'s_level_with_the_atoms_held_eV": 0.79, "r²SCAN's_relaxation_energy_eV": 0.08, "change_in_a_larger_supercell_eV": -0.02}]}}}}, "HSE06": {"method": {"name": "HSE06 supercell at one k-point, with the atoms relaxed from where r²SCAN left them after a search in PBEsol, and also from where the other hybrid did, and corrected for its size, with r²SCAN's changes of energy in a larger supercell of 128 atoms at four k-points", "program": "Our DFT code, after the semilocal runs in VASP 6.6.1, with our own scripts for the search, the relaxations and the size correction", "known_error": "As it's run here, against 33 measured levels of 4d and 5d metals on a site (21 in Si or Ge), this method was 0.12 eV off on average, or 10% of the gap (32% at worst), and mostly too high, where guessing mid-gap is 26% off. Any that it didn't find in the gap (6) count as at its edge. That passed our mark. The tests of the method as it's run here weren't blind: the calculation, and our rules for which values count, were refined after results on those cases had been seen, though nothing was fitted to them."}, "values": {"host_band_gap_eV": 1.66, "stable_charges": [2, 1, 0], "transition_levels": [{"charges": "+2/+1", "above_valence_band_eV": 0.12, "below_conduction_band_eV": 1.55}, {"charges": "+1/0", "above_valence_band_eV": 0.65, "below_conduction_band_eV": 1.01}], "capture_of_a_carrier": {"check_of_the_relaxation_energy": {"method": "r²SCAN in VASP, on its own structures, corrected for each cell's size", "in_the_first_supercell_at_one_k_point_eV": 0.1, "in_128_atoms_with_four_k_points_eV": 0.1}, "charge_before": 1, "captures": "electron", "zero_phonon_line_eV": 1.01, "relaxation_energy_eV": 0.09, "mean_phonon_energy_meV": null, "huang_rhys_factor": null, "classical_barrier_to_nonradiative_capture_eV": null, "emission_peak_if_radiative_eV": 0.92, "emission_width_at_300_K_eV": 0.16}}}, "DD-RSH-CAM": {"method": {"name": "DD-RSH-CAM supercell at one k-point, with the atoms relaxed from where r²SCAN left them after a search in PBEsol, and corrected for its size, with r²SCAN's changes of energy in a larger supercell of 128 atoms at four k-points", "program": "Our DFT code, after the semilocal runs in VASP 6.6.1, with our own scripts for the search, the relaxations and the size correction", "known_error": "As it's run here, against 31 measured levels of 4d and 5d metals on a site (21 in Si or Ge), this method was 0.17 eV off on average, or 13% of the gap (32% at worst), and mostly too high, where guessing mid-gap is 25% off. Any that it didn't find in the gap (6) count as at its edge. That passed our mark. It gave no value for 2 more. The tests of the method as it's run here weren't blind: the calculation, and our rules for which values count, were refined after results on those cases had been seen, though nothing was fitted to them."}, "values": {"host_band_gap_eV": 1.78, "stable_charges": [2, 1, 0, -1], "transition_levels": [{"charges": "+2/+1", "above_valence_band_eV": 0.21, "below_conduction_band_eV": 1.57}, {"charges": "+1/0", "above_valence_band_eV": 0.69, "below_conduction_band_eV": 1.09}, {"charges": "0/-1", "above_valence_band_eV": 1.76, "below_conduction_band_eV": 0.03}], "capture_of_a_carrier": {"check_of_the_relaxation_energy": {"method": "r²SCAN in VASP, on its own structures, corrected for each cell's size", "in_the_first_supercell_at_one_k_point_eV": 0.1, "in_128_atoms_with_four_k_points_eV": 0.1}, "charge_before": 1, "captures": "electron", "zero_phonon_line_eV": 1.09, "relaxation_energy_eV": 0.09, "mean_phonon_energy_meV": null, "huang_rhys_factor": null, "classical_barrier_to_nonradiative_capture_eV": null, "emission_peak_if_radiative_eV": 1.0, "emission_width_at_300_K_eV": 0.16}}}}, "agreement": "The functionals r²SCAN, HSE06 and DD-RSH-CAM agree that this defect can turn positive (a donor level), but not on whether it can also turn negative (an acceptor level): in r²SCAN and HSE06 it is stable at a charge of +2, +1 and 0; in DD-RSH-CAM at +2, +1, 0 and −1. A level counts here however deep it is, and needn't dope the crystal. Of the levels that can be compared, (+2/+1) differs most: r²SCAN, HSE06 and DD-RSH-CAM put it 18%, 7% and 12% of the way up their gaps, and differ by 11% of the gap. These results aren't independent: the hybrids start from r²SCAN's structures and spins, or from each other's, and try no other charge, and r²SCAN takes HSE06's band edges. At a charge of −1 their spins differ, with a net moment of 1 μB in r²SCAN, 1 μB in HSE06 and 5 μB in DD-RSH-CAM.", "formation_energy_from_the_elements_in_mid_gap": {"about": "The guest comes from its element at 0 K, and any atom that it replaces returns to its own, so no compound limits their chemical potentials. The Fermi level is in the middle of HSE06's gap, and each method has its own lowest charge there. The elements have r²SCAN's structures and magnetic orders in each method, but for weak moments and moves worth under 0.05 eV, and any change that r²SCAN found in a larger supercell is added in each. Unless it's noted otherwise, the r²SCAN and rev-vdW-DF2 values are VASP's, shifted by our DFT code's difference from it on single points in r²SCAN. The HSE06 value comes from the same code and supercells as its levels, with no dispersion forces. The rev-vdW-DF2 value comes from single points in VASP on r²SCAN's structures and spins, at each charge within 0.5 eV of the lowest in r²SCAN. HSE06's and rev-vdW-DF2's formation energies haven't been checked against measurements. HSE06's value rests on elemental Re, and a hybrid is poorly suited to a metal with partly filled d bands.", "r²SCAN": {"program": "VASP, shifted towards our DFT code", "charge": 0, "energy_eV": 3.88}, "HSE06": {"program": "our DFT code", "charge": 0, "energy_eV": 3.86, "by_charge_with_fermi_level_at_valence_band_top_eV": {"+2": 3.09, "+1": 3.21, "0": 3.86}}, "rev-vdW-DF2": {"program": "VASP, shifted towards our DFT code", "charge": 0, "energy_eV": 3.94}, "agreement": {"on_the_sign": "they agree", "spread_eV": 0.08, "spread_as_percent_of_the_mean_size": 2}}, "explaining_quantities": {"about": "These are for the first supercell, and the charges that came out stable, except those whose energy is only an estimate. Each functional relaxes from the last one's structure, and stops once it's predicted to gain under 8 meV more (16 in r²SCAN, after its first step), so distances may be a few hundredths of an Å off its own minimum, or still the last one's. One k-point can split bonds that should be equal, by as much as 6% for a soft centre in a narrow gap, and so a splitting of that size doesn't show a real distortion. A guest's move off its site may be false too. Orbitals are Kohn–Sham ones at the supercell's one k-point, which misses the band edges, and count from that functional's own valence-band top with no correction for the cell's charge, so they aren't transition levels. The nearest atoms needn't all be bonded.", "host_band_edges_on_r²SCAN's_structure_with_the_mean_potentials_aligned": {"r²SCAN": {"valence_band_top_eV": 0.0, "conduction_band_bottom_eV": 1.37}, "HSE06": {"valence_band_top_eV": -0.25, "conduction_band_bottom_eV": 1.4}}, "host_static_permittivity_in_r²SCAN_principal_values": [10.5, 10.5, 10.5], "r²SCAN": {"moments_and_shares": "within VASP's atomic spheres", "nearest_atoms_of_the_replaced_atom_Å": {"As": [2.46, 2.46, 2.46], "Sb": [2.59]}, "by_charge": {"+2": {"nearest_atoms_Å": {"As": [2.42, 2.43, 2.43], "Sb": [2.58]}, "guest_off_its_site_Å": 0.07, "largest_move_of_a_host_atom_Å": 0.08, "the_cell's_moment_μB": 2, "moment_on_the_guest_μB": 1.51, "highest_filled_orbital": {"eV": -0.28, "percent_on_the_guest": 11}, "lowest_empty_orbital": {"eV": 0.56, "percent_on_the_guest": 74}}, "+1": {"is_settled": false, "nearest_atoms_Å": {"As": [2.43, 2.43, 2.43], "Sb": [2.58]}, "guest_off_its_site_Å": 0.04, "largest_move_of_a_host_atom_Å": 0.06, "the_cell's_moment_μB": 1, "moment_on_the_guest_μB": 0.8, "highest_filled_orbital": {"eV": 0.37, "percent_on_the_guest": 72}, "lowest_empty_orbital": {"eV": 0.76, "percent_on_the_guest": 76}}, "0": {"nearest_atoms_Å": {"As": [2.42, 2.42, 2.44], "Sb": [2.56]}, "guest_off_its_site_Å": 0.02, "largest_move_of_a_host_atom_Å": 0.04, "the_cell's_moment_μB": 0, "highest_filled_orbital": {"eV": 0.58, "percent_on_the_guest": 75}, "lowest_empty_orbital": {"eV": 1.48, "percent_on_the_guest": 61}}}}, "HSE06": {"moments_and_shares": "Hirshfeld's and Voronoi's, in our DFT code", "nearest_atoms_of_the_replaced_atom_Å": {"As": [2.46, 2.46, 2.46], "Sb": [2.58]}, "by_charge": {"+2": {"nearest_atoms_Å": {"As": [2.41, 2.41, 2.41], "Sb": [2.57]}, "guest_off_its_site_Å": 0.09, "largest_move_of_a_host_atom_Å": 0.1, "the_cell's_moment_μB": 2, "moment_on_the_guest_μB": 1.51, "highest_filled_orbital": {"eV": -0.31, "percent_on_the_guest": 4}, "lowest_empty_orbital": {"eV": 0.98, "percent_on_the_guest": 52}}, "+1": {"nearest_atoms_Å": {"As": [2.41, 2.42, 2.42], "Sb": [2.56]}, "guest_off_its_site_Å": 0.06, "largest_move_of_a_host_atom_Å": 0.08, "the_cell's_moment_μB": 1, "moment_on_the_guest_μB": 0.79, "highest_filled_orbital": {"eV": 0.14, "percent_on_the_guest": 42}, "lowest_empty_orbital": {"eV": 1.25, "percent_on_the_guest": 53}}, "0": {"nearest_atoms_Å": {"As": [2.41, 2.41, 2.42], "Sb": [2.55]}, "guest_off_its_site_Å": 0.03, "largest_move_of_a_host_atom_Å": 0.06, "the_cell's_moment_μB": 0, "highest_filled_orbital": {"eV": 0.38, "percent_on_the_guest": 48}, "lowest_empty_orbital": {"eV": 1.86, "percent_on_the_guest": 31}}}}, "DD-RSH-CAM": {"moments_and_shares": "Hirshfeld's and Voronoi's, in our DFT code", "nearest_atoms_of_the_replaced_atom_Å": {"As": [2.46, 2.46, 2.46], "Sb": [2.58]}, "by_charge": {"+2": {"nearest_atoms_Å": {"As": [2.41, 2.42, 2.42], "Sb": [2.57]}, "guest_off_its_site_Å": 0.09, "largest_move_of_a_host_atom_Å": 0.09, "the_cell's_moment_μB": 2, "moment_on_the_guest_μB": 1.68, "highest_filled_orbital": {"eV": -0.33, "percent_on_the_guest": 2}, "lowest_empty_orbital": {"eV": 1.12, "percent_on_the_guest": 33}}, "+1": {"nearest_atoms_Å": {"As": [2.41, 2.41, 2.41], "Sb": [2.56]}, "guest_off_its_site_Å": 0.06, "largest_move_of_a_host_atom_Å": 0.08, "the_cell's_moment_μB": 1, "moment_on_the_guest_μB": 0.85, "highest_filled_orbital": {"eV": 0.05, "percent_on_the_guest": 38}, "lowest_empty_orbital": {"eV": 1.48, "percent_on_the_guest": 51}}, "0": {"nearest_atoms_Å": {"As": [2.41, 2.41, 2.42], "Sb": [2.54]}, "guest_off_its_site_Å": 0.03, "largest_move_of_a_host_atom_Å": 0.06, "the_cell's_moment_μB": 0, "highest_filled_orbital": {"eV": 0.23, "percent_on_the_guest": 44}, "lowest_empty_orbital": {"eV": 2.02, "percent_on_the_guest": 29}}, "-1": {"nearest_atoms_Å": {"As": [2.51, 2.51, 2.51], "Sb": [2.73]}, "guest_off_its_site_Å": 0.4, "largest_move_of_a_host_atom_Å": 0.25, "the_cell's_moment_μB": 5, "moment_on_the_guest_μB": 3.41, "highest_filled_orbital": {"eV": 0.94, "percent_on_the_guest": 22}, "lowest_empty_orbital": {"eV": 2.2, "percent_on_the_guest": 9}}}}}, "structure": {"host": {"relaxed_in": "r²SCAN", "relaxed_by": "our DFT code", "cell": {"a": 11.485}, "sites": [["Al", "16e", 0.13, 0.13, 0.13], ["Al", "16e", 0.6246, 0.6246, 0.6246], ["Sb", "4a", 0, 0, 0], ["As", "4b", 0.5, 0.5, 0.5], ["As", "24g", 0.5005, 0.25, 0.25]], "starting_structure": "an ordered model of a disordered alloy, made by putting other elements into a structure from the Materials Project or the Crystallography Open Database and relaxing it with the learned potential PET-OMat"}, "defect_in_r²SCAN": {"supercell_vectors_Å": [[0.0, 11.485, 0.0], [-11.485, 0.0, 0.0], [0.0, 0.0, 11.485]], "the_16_nearest_atoms_from_the_guest_by_charge_Å": {"+2": [["As", 1.32, 1.32, -1.54], ["As", 1.36, -1.53, 1.31], ["As", -1.53, 1.36, 1.31], ["Sb", -1.46, -1.46, -1.53], ["Al", 0.03, 2.76, 2.71], ["Al", 2.76, 0.03, 2.71], ["Al", 2.75, 2.75, -0.02], ["Al", -0.13, -2.99, 2.79], ["Al", -2.99, -0.13, 2.79], ["Al", -2.99, 2.83, -0.18], ["Al", 2.83, -2.99, -0.18], ["Al", -0.13, 2.82, -3.02], ["Al", 2.82, -0.13, -3.02], ["Al", -3.03, -3.03, -0.02], ["Al", 0.03, -3.03, -3.08], ["Al", -3.03, 0.03, -3.09]], "+1, not settled": [["As", 1.33, 1.33, -1.54], ["As", 1.36, -1.5, 1.34], ["As", -1.5, 1.36, 1.34], ["Sb", -1.47, -1.47, -1.53], ["Al", 2.74, 2.74, -0.01], ["Al", 2.76, 0.01, 2.74], ["Al", 0.01, 2.76, 2.74], ["Al", -0.11, -2.97, 2.8], ["Al", -2.97, -0.1, 2.8], ["Al", 2.82, -2.97, -0.13], ["Al", -2.97, 2.82, -0.13], ["Al", 2.82, -0.12, -2.99], ["Al", -0.12, 2.82, -2.99], ["Al", -3.01, -3.01, -0.01], ["Al", 0.01, -3.02, -3.04], ["Al", -3.02, 0.02, -3.04]], "0": [["As", 1.36, -1.48, 1.35], ["As", -1.48, 1.36, 1.35], ["As", 1.36, 1.36, -1.49], ["Sb", -1.47, -1.47, -1.5], ["Al", 0.01, 2.76, 2.74], ["Al", 2.76, 0.01, 2.74], ["Al", 2.76, 2.76, -0.02], ["Al", -0.08, -2.94, 2.8], ["Al", -2.94, -0.07, 2.8], ["Al", 2.82, -2.94, -0.1], ["Al", -2.94, 2.82, -0.1], ["Al", 2.81, -0.07, -2.95], ["Al", -0.07, 2.81, -2.95], ["Al", -2.99, -2.99, -0.02], ["Al", 0.01, -2.99, -3.01], ["Al", -2.99, 0.01, -3.01]]}}}, "notes": {"on all the methods": ["Charges from +4 to −2 were calculated, in a supercell of 64 atoms whose images lie 11.5 Å apart. There, at one mean-value k-point, away from Γ, VASP relaxed 90 defect structures with PBEsol, and then, with r²SCAN, the best at each charge that the defect held. A relaxation stops, often at its first step in the second functional, once it is predicted to gain under 4 meV more in the first or 8 meV in the second (16 after its first step), and that gain is counted. One that runs out of steps may have up to 50 meV left. The size correction (after Kumagai and Oba) uses a static permittivity of 10.5. Of the structures in PBEsol, 24 began from random distortions on the reported site, at charges of +2, +1, 0 and −1. Where PBEsol left other forms near the best there, the lowest few were relaxed in r²SCAN too. Last, two in PBEsol began from the best structure of a nearby charge. That stage found no clearly lower state that is counted. Each of two sites of Al had its own search through the charges. The numbers here are for the site Al1, on which the defect costs least in r²SCAN, to within 0.05 eV, at a charge of 0.", "The levels on the other site are only for information, and are from r²SCAN's energies in the first supercell, counted from HSE06's valence-band top. On Al2 it costs 0.18 eV more in mid-gap, and has (+2/+1) at 0.17 eV; (+1/0) at 0.59 eV; (0/−1) at 1.63 eV.", "Only the nearest neighbours are listed, so longer bonds may be left out.", "An element's sites are numbered in the order in which the structure lists them.", "Every value leaves out spin–orbit coupling, which in r²SCAN narrows the host's gap by 0.13 eV (9%). It is strong in the 5d shell of Re, so any level or spin that involves that shell is less sure.", "The host was relaxed with its symmetry kept. On a coarser k-mesh that both codes took, VASP's gap with the supercell's PAW files differs from our DFT code's in HSE06 by +0.020 eV (+1.2%), and in DD-RSH-CAM by +0.085 eV (+4.8%). The conduction-band bottom is set by our DFT code's gap, so depths below it from VASP's cells would change by as much against VASP's own.", "DD-RSH-CAM's share of exact exchange comes from the electronic permittivity in r²SCAN, and wasn't made self-consistent. Fitted to the screening in the random-phase approximation on r²SCAN's bands, its inverse range is 1.18 Å⁻¹.", "The search can still miss a lower structure. In 91 settled defects of a random sample, twelve further random starting structures at each charge that they held lowered the least energy at some Fermi level by over 0.1 eV in 11, in r²SCAN's first supercell. The median of those falls was 0.4 eV (17% of the gap), and the largest 1.9 eV. Counting unstable charges too, 27 of 424 states fell by over 0.1 eV. This record's values include no such further random structures.", "To scale any error here, 0.1 eV is 6% of this crystal's gap in HSE06. The tests and other runs of ours that the methods' notes cite mostly used earlier builds of the programs."], "on r²SCAN": ["Aligned by the mean electrostatic potential, HSE06's valence-band top lies 0.25 eV below r²SCAN's, and its conduction-band bottom 0.03 eV above r²SCAN's, whose gap is 1.37 eV with the supercell's settings. Unless it is said below, a deep level stays put while those edges move, so its depth changes by that edge's shift.", "With r²SCAN, VASP also relaxed the states that are stable or nearly so in a larger supercell, of 128 atoms whose images lie 16.2 Å apart, and corrected them likewise. That changed their energies by +0.09 eV at +2, +0.05 eV at +1, +0.03 eV at 0 and +0.20 eV at −1. In that cell they and the perfect crystal were last relaxed with four k-points in place of one, which by itself changed their energies by up to 0.05 eV. The results include those changes, while the structures and the relaxation that follows a capture are the first cell's. Any other charge takes the change of the nearest one that was repeated. Counting from the valence-band top, the first cell alone gave (+2/+1) at 0.33 eV; (+1/0) at 0.77 eV.", "No negative state was found to be stable in the gap (though the crossing (0/−1) lies only 0.21 eV inside the conduction band).", "At a charge of +2, with two unpaired electrons and 85% of the atoms' spin on one Re, it has 3 As at 2.43 Å and 1 Sb at 2.58 Å, where Al had 3 As at 2.46 Å and 1 Sb at 2.59 Å. At a charge of +1, with one unpaired electron and 86% of the atoms' spin on one Re, it has 3 As at 2.43 Å and 1 Sb at 2.58 Å, where Al had 3 As at 2.46 Å and 1 Sb at 2.59 Å. At a charge of 0, it has 3 As at 2.43 Å and 1 Sb at 2.56 Å, where Al had 3 As at 2.46 Å and 1 Sb at 2.59 Å.", "These energies put the crystal 20 meV per atom above its competing phases of other formulas, which is within the functional's error, so it is taken as level with them, which narrows the chemical potentials' range or fixes them.", "At a charge of +1 the defect can capture an electron from the conduction-band bottom, which frees 0.90 eV. The atoms then move, by 0.9 amu^½ Å in mass-weighted distance, and give 0.10 eV to phonons, so the emission peaks at 0.79 eV. Of that relaxation, 0.03 eV is the correction for the cell's size, mostly for the ions' polarisation beyond it. The motion and its forces are only those within the cell. They relax too little within the cell for the phonons' energy to be told from noise, but by a classical estimate the band is 0.17 eV wide at half its height at 300 K. As it came, that energy is 36 meV, for a Huang–Rhys factor of 2.9, which is only for information. The two states' parabolas cross 1.5 eV up, which is the classical barrier to capture without light. Any error in HSE06's gap passes into these energies. This isn't the light of a transition within Re's own d or f shells, which wasn't calculated. With so little relaxation the barrier can't be told from noise either. In our tests of an earlier version of this method in GaN, emission peaks were 0.15 to 0.9 eV too low, or 4 to 26% of its gap.", "Where Re has a partly filled d or f shell, its levels are less sure, since r²SCAN misplaces such a shell. The spin isn't settled, since in the first supercell, with three unpaired electrons the charge of +1 lies only about 0.12 eV higher than with one. That near the valence-band top, and at so high a charge, (+2/+1) may not lie in the gap at all, given the error of the correction for the cell's size.", "With the Fermi level at the valence-band top, the formation energy is 3.68 eV at a charge of +4. By these runs that charge is never stable, and in a larger cell the defect may not keep it.", "The chemical potentials rest on energies at 0 K in r²SCAN, by our DFT code, of the elements, the host and any competing phases, each relaxed within its symmetry and searched for lower magnetic states in small cells. Those phases were picked from lists of known and predicted crystals by earlier calculations and learned potentials' estimates, so one may have been missed. Unmeasured cells that seem to be only the host with a little of the guest weren't counted."], "on HSE06": ["Our DFT code then relaxed the perfect cell and ten of the defect's structures in HSE06, on the same lattice. The perfect cell's atoms moved by up to 0.01 Å, which gained 0.00 eV, and the defect's structures were given the same moves beforehand. The valence-band top and the gap of 1.66 eV are HSE06's by our DFT code for the crystal's own cell, whose atoms were relaxed likewise, but on a k-mesh and with its symmetry kept. That widened the gap by 0.01 eV.", "At each structure's end our DFT code searched for a lower electronic state, with the net spin free. The atoms were held in that search, so it can miss a state that is lower only once they have moved. At a charge of +4 it found a state 0.05 eV lower, with a net moment of 0.0 μB, which isn't counted, since a carrier is in a band or a wide orbital there, which gains too much by exchange with itself in so small a cell.", "At a charge of −1 the defect was also relaxed from the structure and spin that it has in DD-RSH-CAM, which gave no clearly lower state that it holds tightly.", "With r²SCAN, VASP also relaxed the states that are stable or nearly so in a larger supercell, of 128 atoms whose images lie 16.2 Å apart, and corrected them likewise. That changed their energies by +0.09 eV at +2, +0.05 eV at +1, +0.03 eV at 0 and +0.20 eV at −1. In that cell they and the perfect crystal were last relaxed with four k-points in place of one, which by itself changed their energies by up to 0.05 eV. HSE06 wasn't run in that cell, and its energies at those charges are given the same changes. Any other charge takes the change of the nearest one that was repeated.", "As the Fermi level rises through the gap, the defect's charge goes from +2 to +1, then 0. (+2/+1) lies 0.12 eV above the valence-band top and 1.55 eV below the conduction-band bottom. (+1/0) lies 0.65 eV above the valence-band top and 1.01 eV below the conduction-band bottom. No negative state was found to be stable in the gap (though the crossing (0/−1) lies only 0.16 eV inside the conduction band).", "Counting from the valence-band top, the study from r²SCAN's energies, in HSE06's gap of 1.65 eV on r²SCAN's structure, has (+2/+1) at 0.30 eV; (+1/0) at 0.75 eV.", "At a charge of +2, with two unpaired electrons and 74% of the atoms' spin on one Re, it has 3 As at 2.41 Å and 1 Sb at 2.57 Å, where Al had 3 As at 2.46 Å and 1 Sb at 2.58 Å. At a charge of +1, with one unpaired electron and 77% of the atoms' spin on one Re, it has 3 As at 2.41 Å and 1 Sb at 2.56 Å, where Al had 3 As at 2.46 Å and 1 Sb at 2.58 Å. At a charge of 0, it has 3 As at 2.41 Å and 1 Sb at 2.55 Å, where Al had 3 As at 2.46 Å and 1 Sb at 2.58 Å.", "The defect's own relaxation in HSE06 gained 0.04 eV at +4, 0.02 eV at +2, 0.02 eV at +1, 0.02 eV at 0, 0.02 eV at −1 and 0.01 eV at −2.", "At a charge of +1 the defect can capture an electron from the conduction-band bottom, which frees 1.01 eV. The atoms then move, by 0.9 amu^½ Å in mass-weighted distance, and give 0.09 eV to phonons, so the emission peaks at 0.92 eV. Of that relaxation, 0.03 eV is the correction for the cell's size, mostly for the ions' polarisation beyond it. The motion and its forces are only those within the cell. They relax too little within the cell for the phonons' energy to be told from noise, but by a classical estimate the band is 0.16 eV wide at half its height at 300 K. As it came, that energy is 39 meV, for a Huang–Rhys factor of 2.4, which is only for information. The two states' parabolas cross 2.3 eV up, which is the classical barrier to capture without light. Any error in HSE06's gap passes into these energies. This isn't the light of a transition within Re's own d or f shells, which wasn't calculated. With so little relaxation the barrier can't be told from noise either. This hybrid's light, as it's calculated here, wasn't checked against measurement.", "Where Re has a partly filled d or f shell, its levels are less sure, since its starting structures and spins come from semilocal functionals, and a hybrid too can misplace such a shell. That near the valence-band top, and at so high a charge, (+2/+1) may not lie in the gap at all, given the error of the correction for the cell's size."], "on DD-RSH-CAM": ["Our DFT code then relaxed the perfect cell and nine of the defect's structures in DD-RSH-CAM, on the same lattice. The perfect cell's atoms moved by up to 0.01 Å, which gained 0.00 eV, and the defect's structures were given the same moves beforehand. The valence-band top and the gap of 1.78 eV are DD-RSH-CAM's by our DFT code for the crystal's own cell, whose atoms were relaxed likewise, but on a k-mesh and with its symmetry kept. That hardly changed the gap. DD-RSH-CAM's share of exact exchange falls from 100% at short range to 12% at long range, which is the inverse of the crystal's electronic permittivity, and is half way between at 0.4 Å.", "At each structure's end our DFT code searched for a lower electronic state, with the net spin free. The atoms were held in that search, so it can miss a state that is lower only once they have moved. At a charge of +4 it found a state 0.19 eV lower, with a net moment of 0.0 μB, which isn't counted, since a carrier is in a band or a wide orbital there, which gains too much by exchange with itself in so small a cell. At a charge of −1 the state that counts is that search's, with five unpaired electrons, and lies 0.40 eV below the state with three unpaired electrons from which the search began, which is part of its gain on relaxing.", "With r²SCAN, VASP also relaxed the states that are stable or nearly so in a larger supercell, of 128 atoms whose images lie 16.2 Å apart, and corrected them likewise. That changed their energies by +0.09 eV at +2, +0.05 eV at +1, +0.03 eV at 0 and +0.20 eV at −1. In that cell they and the perfect crystal were last relaxed with four k-points in place of one, which by itself changed their energies by up to 0.05 eV. DD-RSH-CAM wasn't run in that cell, and its energies at those charges are given the same changes. Any other charge takes the change of the nearest one that was repeated.", "As the Fermi level rises through the gap, the defect's charge goes from +2 to +1, then 0, then −1. (+2/+1) lies 0.21 eV above the valence-band top and 1.57 eV below the conduction-band bottom. (+1/0) lies 0.69 eV above the valence-band top and 1.09 eV below the conduction-band bottom. (0/−1) lies 1.76 eV above the valence-band top and 0.03 eV below the conduction-band bottom.", "Counting from the valence-band top, the study from r²SCAN's energies, in HSE06's gap of 1.7 eV, has (+2/+1) at 0.30 eV; (+1/0) at 0.75 eV. That puts (+2/+1) 1.36 eV and (+1/0) 0.90 eV below HSE06's conduction-band bottom.", "At a charge of +2, with two unpaired electrons and 80% of the atoms' spin on one Re, it has 3 As at 2.42 Å and 1 Sb at 2.57 Å, where Al had 3 As at 2.46 Å and 1 Sb at 2.58 Å. At a charge of +1, with one unpaired electron and 82% of the atoms' spin on one Re, it has 3 As at 2.41 Å and 1 Sb at 2.56 Å, where Al had 3 As at 2.46 Å and 1 Sb at 2.58 Å. At a charge of 0, it has 3 As at 2.41 Å and 1 Sb at 2.54 Å, where Al had 3 As at 2.46 Å and 1 Sb at 2.58 Å. At a charge of −1, with five unpaired electrons and 68% of the atoms' spin on one Re, it has 3 As at 2.51 Å and 1 Sb at 2.73 Å, where Al had 3 As at 2.46 Å and 1 Sb at 2.58 Å, and lies 0.4 Å off the site.", "The defect's own relaxation in DD-RSH-CAM gained 0.04 eV at +4, 0.02 eV at +2, 0.02 eV at +1, 0.02 eV at 0, 0.43 eV at −1 and 0.01 eV at −2.", "At a charge of +1 the defect can capture an electron from the conduction-band bottom, which frees 1.09 eV. The atoms then move, by 1.0 amu^½ Å in mass-weighted distance, and give 0.09 eV to phonons, so the emission peaks at 1.00 eV. Of that relaxation, 0.03 eV is the correction for the cell's size, mostly for the ions' polarisation beyond it. The motion and its forces are only those within the cell. They relax too little within the cell for the phonons' energy to be told from noise, but by a classical estimate the band is 0.16 eV wide at half its height at 300 K. As it came, that energy is 38 meV, for a Huang–Rhys factor of 2.4, which is only for information. The two states' parabolas cross 2.7 eV up, which is the classical barrier to capture without light. Any error in DD-RSH-CAM's gap passes into these energies. This isn't the light of a transition within Re's own d or f shells, which wasn't calculated. With so little relaxation the barrier can't be told from noise either. This hybrid's light, as it's calculated here, wasn't checked against measurement.", "Where Re has a partly filled d or f shell, its levels are less sure, since its starting structures and spins come from semilocal functionals, and a hybrid too can misplace such a shell. That near the valence-band top, and at so high a charge, (+2/+1) may not lie in the gap at all, given the error of the correction for the cell's size.", "The level (0/−1) lies so near the conduction-band bottom that the charge −1 may not be stable."]}, "run_times": ["HSE06 single point, with a search for lower states, in our DFT code, 2 runs (64 atoms): 145 to 198 s each on 8 vCPUs (AMD EPYC, Intel Xeon).", "HSE06 relaxation, with a search for lower states, in our DFT code, 11 runs (64 atoms): 131 to 4,870 s each on 8 vCPUs (AMD EPYC, Intel Xeon).", "HSE06 band edges of the host in our DFT code, 2 runs (16 atoms): 30 to 36 s each on 16 vCPUs (Intel Xeon).", "HSE06 relaxation of the host's own cell in our DFT code (16 atoms): 30 s on 8 vCPUs (AMD EPYC).", "DD-RSH-CAM single point, with a search for lower states, in our DFT code, 2 runs (64 atoms): 195 to 316 s each on 8 vCPUs (Intel Xeon).", "DD-RSH-CAM relaxation, with a search for lower states, in our DFT code, 11 runs (64 atoms): 217 to 3,720 s each on 8 vCPUs (AMD EPYC, Intel Xeon).", "DD-RSH-CAM band edges of the host in our DFT code (16 atoms): 49 s on 16 vCPUs (Intel Xeon).", "DD-RSH-CAM relaxation of the host's own cell in our DFT code (16 atoms): 45 s on 8 vCPUs (AMD EPYC).", "HSE06 single point of a reference in our DFT code, 2 runs (1 to 2 atoms): 9 to 20 s each on 8 vCPUs (AMD EPYC).", "r²SCAN single point, with a search for lower states, in our DFT code, 4 runs (64 atoms): 105 to 787 s each on 8 vCPUs (Intel Xeon).", "r²SCAN single point of a reference in our DFT code, 2 runs (1 to 2 atoms): 3 to 13 s each on 8 vCPUs (AMD EPYC, Intel Xeon).", "G₀W₀ of the host in our DFT code (16 atoms): 61 s on 16 vCPUs (Intel Xeon).", "G₀W₀ of a doped supercell in our DFT code (64 atoms): 67 s on 16 vCPUs (AMD EPYC)."]}